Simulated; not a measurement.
{"formula": "Y3AgSnSe7", "space_group": "P6_3", "property": "Mössbauer parameters", "of": {"nucleus": "119Sn"}, "method": {"name": "r²SCAN", "program": "dft", "known_error": "In our tests its isomer shifts missed 27 measured ones by 0.12 mm/s on average, and its splittings were typically a quarter off, and too large for tin(II)."}, "notes": ["The parameters are for atoms at rest. Velocities are for the γ ray of 23.87 keV. The splitting has the sign of eQVzz, for the excited level's tabulated quadrupole moment Q of −132 mb (Stone, IAEA, INDC(NDS)-0833, 2021).", "The isomer shift is against CaSnO₃ or SnO₂, from the density at the nucleus by a straight line that is fitted to the measured shifts of 27 sites. How well it ranks similar crystals hasn't been tested.", "Spin–orbit coupling is left out, which can move the gradients at and beside Sn. In our tests it moved some heavy elements' by next to nothing, and Bi's in Bi₂Se₃ by over half.", "The remaining notes are on the crystal's structure and ground state.", "r²SCAN puts Cu's and Ag's filled d levels too high, so such a compound's gap is typically 0.6 to 1.1 eV too narrow, and can close."], "caution": "The crystal's structure or ground state is in some doubt; see the notes after the results.", "structure": {"cell": {"a": 10.281, "c": 6.489}, "sites": [["Ag", "2a", 0, 0, 0], ["Y", "6c", 0.1537, 0.3606, 0.2965], ["Sn", "2b", "1/3", "2/3", 0.7281], ["Se", "2b", "1/3", "2/3", 0.1178], ["Se", "6c", 0.0821, 0.561, 0.5451], ["Se", "6c", 0.124, 0.2747, 0.874]], "relaxed_in": "r²SCAN", "starting_structure": "a guess, made by putting other elements into another crystal's structure, and relaxing or resizing it with learned potentials"}, "values": {"sites": {"Sn": {"isomer_shift_mm_per_s": 1.66, "quadrupole_splitting_mm_per_s": 0.21, "Vzz_1e21_V_per_m2": -2.58, "asymmetry": 0, "Vzz_axis": "along c (towards a neighbouring Se)"}}}, "ground_state": {"method": "r²SCAN", "program": "dft", "energy_above_hull_meV_per_atom": 46, "magnetic_order": "none"}, "notes_on_the_results": {"notes": ["By Löwdin's projections, Sn's valence shell holds 1.27 s and 2.05 p electrons, of which the p orbital along the axis of Vzz holds 0.70 electrons, and the two across it 0.68 each on average. These counts move charge from anions to cations, so they compare only between sites with like neighbours, and to about 0.03 electron. In our tests an imbalance of under 0.2 electron followed the gradient poorly. In a few test crystals an s electron was worth about +3.6 mm/s of shift, and a p electron −0.4.", "The remaining notes are on the crystal's structure and ground state.", "The crystal's relaxation moved far from the starting structure."]}, "run_times": {"this_property": ["r²SCAN single point with electric field gradients (24 atoms, 96 k-points): 27 s on 16 vCPUs (Intel Xeon).", "r²SCAN single point (24 atoms, 96 k-points): 22 s on 16 vCPUs (AMD EPYC).", "Together these used 13 vCPU-minutes."]}}